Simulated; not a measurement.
{"formula": "Eu3Ga2As4", "space_group": "C2/c", "property": "electric field gradients and quadrupole couplings", "method": {"name": "r²SCAN+rVV10", "program": "dft", "known_error": "In our tests on 74 crystals, none a known magnet or with a U, 83 quadrupole couplings lay typically 10% from the measured ones, but small ones can be far off, and in four salts with nearly degenerate d orbitals Fe's Mössbauer splittings were mostly 1.6 to 3 times too large."}, "notes": ["The gradients are for atoms at rest. Vzz is the tensor's principal value of largest size. A coupling is the size of eQVzz/h, for the isotope's tabulated quadrupole moment Q (Stone, IAEA, INDC(NDS)-0833, 2021). A site's number counts its element's sites in the structure's order.", "Spin–orbit coupling is left out, which can move the gradients at and beside Eu. In our tests it moved some heavy elements' by next to nothing, and Bi's in Bi₂Se₃ by over half.", "We haven't compared a gradient at Eu with measurement, so the known error doesn't cover it.", "The gradients are those of the magnetic state, whose order, uneven filling of the orbitals or slight distortion can give a site a gradient or an asymmetry that the structure's symmetry forbids. Where it makes a site's atoms differ, the largest is given. An NQR line leaves out the hyperfine field of that order, which would split it.", "The remaining notes are on the crystal's structure and ground state.", "r²SCAN can make the volume of a compound of divalent Eu 5% too small."], "caution": "Some of these results are doubtful; see the notes after them.", "values": {"sites": {"Eu1": {"Vzz_1e21_V_per_m2": -2.48, "asymmetry": 0.54, "isotope": "151Eu", "quadrupole_coupling_size_MHz": 54.2, "highest_NQR_line_MHz": 15.5}, "Eu2": {"Vzz_1e21_V_per_m2": 6.57, "asymmetry": 0.25, "isotope": "151Eu", "quadrupole_coupling_size_MHz": 143, "highest_NQR_line_MHz": 42.5}, "Ga": {"Vzz_1e21_V_per_m2": -1.25, "asymmetry": 0.9, "isotope": "69Ga", "quadrupole_coupling_size_MHz": 5.18, "highest_NQR_line_MHz": 2.91}, "As1": {"Vzz_1e21_V_per_m2": -11.5, "asymmetry": 0.04, "Vzz_axis": "at 82° to its shortest bond (to Ga)", "isotope": "75As", "quadrupole_coupling_size_MHz": 86.4, "highest_NQR_line_MHz": 43.2}, "As2": {"Vzz_1e21_V_per_m2": 13.5, "asymmetry": 0.89, "Vzz_axis": "at 41° to its shortest bond (to Ga)", "isotope": "75As", "quadrupole_coupling_size_MHz": 102, "highest_NQR_line_MHz": 57.1}}}, "structure": {"cell": {"a": 13.216, "b": 10.342, "c": 6.653, "beta": 91.5}, "sites": [["Eu", "4e", 0, 0.101, 0.25], ["Eu", "8f", 0.1215, 0.3748, 0.9745], ["Ga", "8f", 0.2037, 0.1212, 0.5868], ["As", "8f", 0.1134, 0.3269, 0.4773], ["As", "8f", 0.1538, 0.0887, 0.9359]], "relaxed_in": "r²SCAN+rVV10", "starting_structure": "a calculated one from the Materials Project"}, "ground_state": {"method": "r²SCAN+rVV10", "program": "dft", "energy_above_hull_meV_per_atom": 31, "magnetic_order": "ferromagnetic"}, "notes_on_the_results": {"notes": ["By Löwdin's projections, As1's p orbital along the axis of Vzz holds 1.41 electrons, and the two across it 1.21 each on average; As2's p orbital along the axis of Vzz holds 1.11 electrons, and the two across it 1.34 each on average. These counts move charge from anions to cations, so they compare only between sites with like neighbours, and to about 0.03 electron. In our tests such counts followed large changes of a gradient, but not always those of about 10%.", "At Eu1, Eu2 and Ga, a coarser mesh of k-points may change the gradient by up to a quarter, or by 0.04 × 10²¹ V/m² where it is small.", "Where the asymmetry is near 1, Vzz's sign and axis say little.", "The remaining notes are on the crystal's structure and ground state.", "r²SCAN puts europium's filled 4f states too high, which often closes a gap, and then makes its magnetic order unreliable. In that functional the crystal's electrons nearly fill whole bands, so the real one may well be a semiconductor.", "r²SCAN+rVV10 can choose the wrong magnetic order in a metal."]}, "run_times": {"this_property": ["r²SCAN+rVV10 single point with electric field gradients, 2 runs (18 atoms, spin-polarised): 3.5 min (192 k-points) and 8.1 min (448 k-points) on 16 vCPUs (Intel Xeon).", "r²SCAN+rVV10 single point (18 atoms, 192 k-points, spin-polarised): 4.5 min on 16 vCPUs (Intel Xeon).", "Together these used 4.3 vCPU-hours."]}}